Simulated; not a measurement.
{"formula": "SrP", "space_group": "P-62m", "property": "spin–orbit splittings at the band edges", "method": {"name": "r²SCAN with spin–orbit coupling", "program": "dft", "known_error": "In our tests on 11 semiconductors with no atom heavier than tellurium, r²SCAN's split-off energies were typically 5% under the measured ones (in Carrier and Wei, arXiv:cond-mat/0403409), while its gaps are usually too narrow, and its spin splittings have had only one test against measurement (Sakano et al., arXiv:1205.3005)."}, "notes": ["The bands, and so the gap, were made self-consistent with spin–orbit coupling, with no atom moved."], "caution": "The crystal's structure or ground state is in some doubt; see the notes after the results.", "values": {"r²SCAN_gap_without_the_coupling_eV": 0.76, "r²SCAN_gap_with_the_coupling_eV": 0.74, "valence_top_at": "Γ", "conduction_bottom_at": "A", "valence_spin_splitting_meV": 0, "valence_spin_splitting_coefficient_α_eV_Å": "under 0.05", "conduction_spin_splitting_meV": 0, "conduction_spin_splitting_coefficient_α_eV_Å": "under 0.05"}, "structure": {"cell": {"a": 8.045, "c": 6.022}, "sites": [["Sr", "3f", 0.305, 0, 0], ["Sr", "3g", 0.6399, 0, 0.5], ["P", "2e", 0, 0, 0.3132], ["P", "4h", "1/3", "2/3", 0.1921]], "relaxed_in": "r²SCAN+rVV10", "starting_structure": "a measured one from the Crystallography Open Database"}, "ground_state": {"method": "r²SCAN+rVV10", "program": "dft", "energy_above_hull_meV_per_atom": 0, "magnetic_order": "none"}, "notes_on_the_results": {"notes": ["Without the coupling, neither edge is a threefold level that lies clear of the other bands, so no split-off energy is given.", "Spins at the valence edge: the band's two branches lie within 1 meV of each other. Near Γ they have no splitting that is linear in k, or one with a coefficient under 0.05 eV Å.", "Spins at the conduction edge: the band's two branches lie within 1 meV of each other. Near A they have no splitting that is linear in k, or one with a coefficient under 0.05 eV Å.", "The remaining notes are on the crystal's structure and ground state.", "At its size, the gap in r²SCAN+rVV10 is typically 20 to 40% too narrow, by our tests, and can be under half the real one."]}, "run_times": {"this_property": ["r²SCAN single point, 2 runs (12 atoms): 3 s (36 k-points) and 7 s (150 k-points) on 4 vCPUs (AMD EPYC).", "r²SCAN single point with band energies (12 atoms, 80 k-points, bands at 64 k-points): 7 s on 16 vCPUs (AMD EPYC).", "r²SCAN single point with band energies, 2 runs (12 atoms, 80 k-points): 12 s (bands at 23 k-points) and 23 s (bands at 11 k-points) on 4 vCPUs.", "r²SCAN+SOC single point with band energies (12 atoms, 80 k-points, with a search for the band edges): 2.5 min on 16 vCPUs (AMD EPYC).", "Together these used 44 vCPU-minutes."]}}